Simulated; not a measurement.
{"material": "amorphous Hf₅₀La₃₉Si₁₁ oxynitride with 47% N", "nominal_atomic_percent": {"Hf": 20.31, "La": 15.84, "N": 27.91, "O": 31.47, "Si": 4.47}, "how_its_cells_were_made": "The learned potential PET-MAD-S 1.6 cooled 6 melts of about 100 atoms (starting temperature 4400 to 4500 K) at 96 to 99 K/ps, with its pressure corrected to DFT's, to 45% of their starting temperature, and then to 300 K in a few ps. VASP, in r²SCAN+rVV10 without spin, then relaxed each glass's atoms and volume at 0 K. Springs kept the hot anions from pairing. So fast a quench leaves more disorder than a real glass has, and the composition may really crystallise or unmix.", "cells": 6, "density": {"method": "The volume that VASP's r²SCAN+rVV10 gave after the learned potential's quench.", "known_error": "It was 4% from the measured density (root mean square) in 45 oxide glasses and dense films.", "g_per_cm3": 7.64}, "thermal_conductivity": {"method": "Calculated by the harmonic theory of Allen and Feldman, in r²SCAN+rVV10 without spin, by our plane-wave PAW DFT code. That relaxed each cell's atoms again at its volume, to 0.003 eV/Å, and found its force constants by perturbation theory, at 500 eV and Γ. They were interpolated to 4×4×4 wavevectors, with the long-ranged forces of the Born charges. A mode's diffusivity sums its couplings to the others by the heat flux, and we gave that sum's delta function a Gaussian's standard deviation of 0.99 to 1 meV, which is four spacings of the lower half of the modes. The modes have Bose–Einstein statistics, and the structure is frozen at every temperature. Anharmonicity, the long free paths of sound waves, any electrons' heat and a film's interfaces are left out.", "known_error": "It usually reads low, and it failed its check on films. For about 55 bulk oxide glasses at room temperature, it gave a median 0.8 of the measured value, and 0.65 to 1.1 for eight in ten. About a quarter of those were measured as diffusivities, which we multiplied by our own heat capacities. For 19 oxide and nitride films the median was 0.8 too, but that range was 0.5 to 1.6, and it predicted the changes between one laboratory's films no better than assuming none. In–Zn and In–Ga–Zn oxides read 0.45 to 0.75, and no oxide of Hf or Zr could be checked. Other temperatures are nearly unchecked, and the cold values can be much lower still, as Si₃N₄'s was at 100 K.", "numerical_tests": "In tests on three to fourteen oxide cells each, other k-points, a higher cutoff or HSE06 moved the value at 300 K by under 2%. Twice the atoms moved Al₂O₃'s by 2%, and SiO₂'s by −1 ± 8%. VASP's force constants, with our own sum, agreed within 3% in two cells.", "cautions": ["Some of these results are doubtful; see the notes after them."], "at_300_k_w_per_m_k": 0.681, "its_standard_error_over_the_cells": 0.01, "by_cell_at_300_k_w_per_m_k": {"1": 0.652, "2": 0.693, "3": 0.709, "4": 0.698, "5": 0.692, "6": 0.642}, "thermal_diffusivity_at_300_k_mm2_per_s": 0.317, "by_temperature_w_per_m_k": {"100 K": 0.372, "150 K": 0.49, "200 K": 0.576, "250 K": 0.638, "300 K": 0.681, "400 K": 0.735, "500 K": 0.765, "600 K": 0.782}, "notes_on_the_results": {"cautions": ["In cell 3, some interpolated modes away from Γ are imaginary, and are left out."]}}, "minimum_thermal_conductivity": {"method": "Cahill and Pohl's formula, for comparison, with the speeds of sound from Voigt's averages of VASP's r²SCAN+rVV10 elastic constants. For those a learned potential proposed how the ions follow a strain.", "known_error": "For about 75 oxides and nitrides, the value at 300 K was a median 1.0 times the measured one, and 0.7 to 1.6 for eight in ten. Such cells' Young's moduli average about a fifth under the measured ones, so the speeds are probably a tenth low.", "longitudinal_and_transverse_speeds_km_per_s": [4.56, 2.36], "at_300_k_w_per_m_k": 0.78, "at_high_temperature_w_per_m_k": 0.85}, "thermodynamics": {"method": "Our harmonic sums over the same r²SCAN+rVV10 modes of our DFT code, at constant volume.", "known_error": "They weren't checked against measurements. They leave out anharmonicity, expansion, the glass transition and the configurational entropy.", "heat_capacity_j_per_g_k": {"100 K": 0.133, "150 K": 0.187, "200 K": 0.228, "250 K": 0.259, "300 K": 0.281, "400 K": 0.31, "500 K": 0.327, "600 K": 0.337}, "vibrational_entropy_at_300_k_j_per_k_and_mole_of_atoms": 22.4, "zero_point_energy_mev_per_atom": 64.7}, "vibrations": {"method": "Our sums over the same harmonic r²SCAN+rVV10 modes and Allen–Feldman diffusivities of our DFT code, with the cells pooled. A participation ratio is 1 where all atoms share a mode's energy equally.", "known_error": "They weren't checked against measurements. In four cells of various glasses, VASP's wavenumbers agreed within about 5 cm⁻¹ (root mean square). So small a cell describes the lowest band poorly, and overstates a localised mode's participation ratio.", "columns": ["per cent of the modes", "their mean diffusivity in mm²/s", "per cent of the conductivity at 300 K", "their mean participation ratio at Γ", "per cent of the infrared intensity at Γ, by the Born charges of every cell"], "by_wavenumber_per_cm": {"0 to 100": [13.4, 0.494, 26.8, 0.24, 1.5], "100 to 200": [22.0, 0.323, 27.9, 0.29, 6.0], "200 to 300": [14.1, 0.224, 11.5, 0.3, 18.2], "300 to 400": [12.9, 0.297, 12.4, 0.29, 23.6], "400 to 500": [11.7, 0.301, 9.9, 0.27, 16.1], "500 to 600": [10.3, 0.292, 7.2, 0.25, 14.4], "600 to 700": [5.7, 0.25, 2.8, 0.19, 6.6], "700 to 800": [4.9, 0.142, 1.1, 0.11, 5.3], "800 to 900": [3.4, 0.084, 0.3, 0.05, 5.4], "900 to 1000": [1.4, 0.055, 0.1, 0.04, 2.4], "1000 to 1100": [0.2, 0.029, 0.0, 0.02, 0.6]}}, "dielectric_response": {"method": "Perturbation theory in r²SCAN+rVV10 by our DFT code, on a shifted 2×2×2 mesh, with the ions' part from the harmonic modes at Γ. One soft mode can dominate that part in a cell, so these are medians over every cell.", "known_error": "These weren't themselves checked against measurements. In 356 oxide cells both constants were a median 2% above those of a method in VASP, whose static constant erred by about 25% against measured oxides. That one was 1.6 to 1.8 times too high for five of nine films with much La or Zr, and only 0.4 to 0.6 of the four highest measured constants, those of Nb₂O₅, SrTa₂O₆, LaLuO₃ and a bismuth borate.", "electronic_dielectric_constant": 5.31, "static_dielectric_constant": 24.3, "mean_born_charges_e": {"Hf": 4.48, "La": 4.19, "N": -3.14, "O": -2.65, "Si": 3.12}}, "run_times": ["r²SCAN+rVV10 relaxation, perturbation theory with a field and Allen–Feldman sums in our DFT code, 6 runs (96 to 101 atoms): 798 to 1,093 s each on 16 vCPUs (AMD EPYC)."]}